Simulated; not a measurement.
{"formula": "W7Mo5", "space_group": "Cmmm", "property": "plasma frequency and Fermi velocity", "method": {"name": "r²SCAN", "program": "The DFT code and BoltzTraP2 26.3.1", "known_error": "In our tests on 28 metals, its plasma frequencies missed the measured ones by 13% in the median and were mostly too high, most of all in the magnets Fe and FeSn, at 1.7 and 2.6 times the measured."}, "caution": "Some of these results are doubtful; see the notes after them.", "values": {"plasma_frequency_eV": null, "rms_fermi_velocity_1e5_m_per_s": null, "resistivity_times_mean_free_path_1e-16_ohm_m2": null}, "structure": {"cell": {"a": 6.323, "b": 18.975, "c": 3.16}, "sites": [["W", "2a", 0, 0, 0], ["W", "4i", 0, 0.1667, 0], ["W", "8q", 0.2493, 0.4165, 0.5], ["Mo", "2b", 0.5, 0, 0], ["Mo", "4f", 0.25, 0.25, 0.5], ["Mo", "4i", 0, 0.3329, 0]], "relaxed_in": "r²SCAN", "starting_structure": "a calculated one from the Alexandria database"}, "ground_state": {"method": "r²SCAN", "program": "dft", "energy_above_hull_meV_per_atom": 7, "magnetic_order": "none"}, "notes_on_the_results": {"notes": ["The sums over the Fermi surface are at 300 K, without spin–orbit coupling. The plasma frequency is Drude's, unscreened. All electrons are taken to have one mean free path λ, which isn't calculated. Correlations that make electrons heavier are left out. The figures below failed a check, so they are only a guide, and aren't given as values.", "The plasma frequency is 7.09 eV along b, 7.08 along c and 6.95 along a, with a root mean square of 7.04. The root-mean-square velocity is 8.20 × 10⁵ m/s. On their own k-mesh, these sums have 0.45 states per eV and atom at the Fermi level.", "The resistivity times λ is 8.31 × 10⁻¹⁶ Ω m² along b, 8.74 along c and 9.01 along a, with a harmonic mean of 8.68.", "These figures fail our check of the slopes at some points, where the interpolated ones are about 9% too shallow."]}, "run_times": {"this_property": ["r²SCAN single point with band energies, 24 runs (12 atoms, 280 k-points): from 7 s (bands at 79 k-points) to 57 s (bands at 916 k-points) on 16 vCPUs, summing to 11 min.", "BoltzTraP2, band interpolation and Boltzmann transport, 4 runs (12 atoms, 11 bands): from 18 s (79 irreducible k-points) to 35 s (1,252 irreducible k-points) on 4 vCPUs (AMD EPYC), summing to 98 s.", "BoltzTraP2, band interpolation and Boltzmann transport, 2 runs (12 atoms, 11 bands): 43 s (3,328 irreducible k-points) and 4.6 min (9,159 irreducible k-points) on 32 vCPUs (Intel Xeon).", "Together these used 5.9 vCPU-hours."]}}